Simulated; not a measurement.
{"material": "amorphous Ga₀.₅Si₀.₅O₁.₅N₀.₁₇ on GaN", "family": "amorphous insulators on GaN and silicon carbide", "design": {"channel": "GaN", "host": "Si", "guest": "Ga", "share": 0.5, "nitrogen": 0.1}, "what": "one periodic stack of amorphous Ga₀.₅Si₀.₅O₁.₅N₀.₁₇ and GaN(0001), with two interfaces", "formula": "Ga144H18N128O81Si24", "method": "Quenched from the melt with the learned potential PET-MAD, and partly relaxed in r²SCAN with the channel's inner planes held. The barriers use this stack's line-up, HSE06 edges for the channel, and dielectric-dependent PBE0 edges for the vibrating glass. The channel is two mirrored halves, whose backs are capped with hydrogen and face each other across a gap.", "check_against_measurements": {"summary": "Barriers for holes were compared with 18 photoemission values from three groups, mostly of simple oxides on GaN. A change of insulator within one group's values was 0.63 eV off, against 1.03 eV for predicting no change, but among the metal oxides alone it was hardly better than predicting no change. Barriers for electrons failed the same check (1.6 eV off, no better than no change), and oxynitrides, the interface's own dipole and the other properties are unchecked.", "properties": {"barrier for holes": {"bar": "missed, with an error in a change of 0.63 eV, where 0.5 was allowed and predicting no change gives 1.03", "least_change_taken_as_resolved": "0.65 eV"}}, "failed": {"barrier for electrons": "an error in a change of 1.63 eV, against a bar of 0.50 and 1.60 for predicting no change"}}, "known_limit": "Against 12 measured cases on GaN and SiC, ten of this method's conduction edges were within about 0.8 eV, as often high as low. MgO's was about 3 eV too low, and that of an oxide of Al and Ti 1.5 eV too high. So a change in the barrier for electrons between insulators was no better than predicting none.", "caveats": ["By our own rule, a cell is partly crystallised if its cations' strongest Bragg peak is over half a perfect crystal's. Glassy ones have 0.15 to 0.4 of it, and some lie between.", "The hybrid's gaps of these glasses can miss those of real films by about 2 eV either way. Silica's is 9.9 eV against a measured 8.9 (Afanas'ev and Stesmans, 2000), and MgO's barriers on GaN are 2.3 eV for holes and 0.1 for electrons, against a measured 1.2 and 2.8 (Supardan and colleagues, 2019)."], "against_photoemission": "This very pair wasn't compared. In the check's Ga₂O₃ on GaN, the insulator's conduction edge over the channel's valence edge is 0.38 eV below one group's measured value, and the barrier for holes is within 0.1 eV of one group's measured value. In the check's SiO₂ on GaN, the barrier for holes is within 0.1 eV of the median of 2 series of measurements (whose values span 1.2 eV). Nitrogen moves the valence edge, and this design may miss by another amount.", "quench_ps": 14.1, "partly_crystallised": false, "strongest_bragg_peak_of_the_cations": 0.299, "barriers_ev": {"electrons": 2.276, "holes": 0.925}, "r2scan_gap_at_one_k_point_ev": 1.393, "largest_force_left_ev_angstrom": 0.069, "structure_from_learned_potential": {"lattice_angstrom": [[9.567, 5.524, 0.0], [-9.567, 5.524, 0.0], [0.0, 0.0, 48.2]], "sites_fractional": [["Ga", 0.9954, 0.5016, 0.5807], ["Ga", 0.1618, 0.8268, 0.5844], ["Ga", 0.0016, 0.9973, 0.5839], ["Ga", 0.1626, 0.3332, 0.5789], ["Ga", 0.3272, 0.6687, 0.5829], ["Ga", 0.332, 0.1756, 0.585], ["Ga", 0.4966, 0.5012, 0.5786], ["Ga", 0.6643, 0.8295, 0.582], ["Ga", 0.5014, 0.9942, 0.5829], ["Ga", 0.6613, 0.3287, 0.5804], ["Ga", 0.8275, 0.6612, 0.5803], ["Ga", 0.8339, 0.1699, 0.5813], ["N", 0.1611, 0.6663, 0.5678], ["N", 0.333, 0.002, 0.5733], ["N", 0.1635, 0.1651, 0.5686], ["N", 0.3289, 0.5031, 0.5679], ["N", 0.5002, 0.8313, 0.5686], ["N", 0.4969, 0.3334, 0.5681], ["N", 0.6646, 0.6672, 0.5677], ["N", 0.8335, 0.9998, 0.571], ["N", 0.664, 0.1606, 0.5678], ["N", 0.8271, 0.4947, 0.5676], ["N", 0.9963, 0.8301, 0.5688], ["N", 0.9974, 0.3346, 0.568], ["Ga", 0.1662, 0.6672, 0.5281], ["Ga", 0.3331, 0.0003, 0.5298], ["Ga", 0.1664, 0.1656, 0.5283], ["Ga", 0.3326, 0.5014, 0.5276], ["Ga", 0.5001, 0.8331, 0.5283], ["Ga", 0.4993, 0.3325, 0.5279], ["Ga", 0.6669, 0.6673, 0.5275], ["Ga", 0.834, 0.9999, 0.529], ["Ga", 0.6662, 0.1654, 0.5278], ["Ga", 0.8327, 0.4993, 0.5276], ["Ga", 0.0, 0.8332, 0.5286], ["Ga", 0.9994, 0.3337, 0.5276], ["N", 0.0, 0.5, 0.5149], ["N", 0.1667, 0.8333, 0.5149], ["N", 0.0, 0.0, 0.5149], ["N", 0.1667, 0.3333, 0.5149], ["N", 0.3333, 0.6667, 0.5149], ["N", 0.3333, 0.1667, 0.5149], ["N", 0.5, 0.5, 0.5149], ["N", 0.6667, 0.8333, 0.5149], ["N", 0.5, 0.0, 0.5149], ["N", 0.6667, 0.3333, 0.5149], ["N", 0.8333, 0.6667, 0.5149], ["N", 0.8333, 0.1667, 0.5149], ["Ga", 0.0, 0.5, 0.4743], ["Ga", 0.1667, 0.8333, 0.4743], ["Ga", 0.0, 0.0, 0.4743], ["Ga", 0.1667, 0.3333, 0.4743], ["Ga", 0.3333, 0.6667, 0.4743], ["Ga", 0.3333, 0.1667, 0.4743], ["Ga", 0.5, 0.5, 0.4743], ["Ga", 0.6667, 0.8333, 0.4743], ["Ga", 0.5, 0.0, 0.4743], ["Ga", 0.6667, 0.3333, 0.4743], ["Ga", 0.8333, 0.6667, 0.4743], ["Ga", 0.8333, 0.1667, 0.4743], ["N", 0.1667, 0.6667, 0.4611], ["N", 0.3333, 1.0, 0.4611], ["N", 0.1667, 0.1667, 0.4611], ["N", 0.3333, 0.5, 0.4611], ["N", 0.5, 0.8333, 0.4611], ["N", 0.5, 0.3333, 0.4611], ["N", 0.6667, 0.6667, 0.4611], ["N", 0.8333, 1.0, 0.4611], ["N", 0.6667, 0.1667, 0.4611], ["N", 0.8333, 0.5, 0.4611], ["N", 0.0, 0.8333, 0.4611], ["N", 1.0, 0.3333, 0.4611], ["Ga", 0.1667, 0.6667, 0.4205], ["Ga", 0.3333, 1.0, 0.4205], ["Ga", 0.1667, 0.1667, 0.4205], ["Ga", 0.3333, 0.5, 0.4205], ["Ga", 0.5, 0.8333, 0.4205], ["Ga", 0.5, 0.3333, 0.4205], ["Ga", 0.6667, 0.6667, 0.4205], ["Ga", 0.8333, 1.0, 0.4205], ["Ga", 0.6667, 0.1667, 0.4205], ["Ga", 0.8333, 0.5, 0.4205], ["Ga", 0.0, 0.8333, 0.4205], ["Ga", 1.0, 0.3333, 0.4205], ["N", 0.0, 0.5, 0.4072], ["N", 0.1667, 0.8333, 0.4072], ["N", 0.0, 0.0, 0.4072], ["N", 0.1667, 0.3333, 0.4072], ["N", 0.3333, 0.6667, 0.4072], ["N", 0.3333, 0.1667, 0.4072], ["N", 0.5, 0.5, 0.4072], ["N", 0.6667, 0.8333, 0.4072], ["N", 0.5, 0.0, 0.4072], ["N", 0.6667, 0.3333, 0.4072], ["N", 0.8333, 0.6667, 0.4072], ["N", 0.8333, 0.1667, 0.4072], ["Ga", 0.0, 0.5, 0.3666], ["Ga", 0.1667, 0.8333, 0.3666], ["Ga", 0.0, 0.0, 0.3666], ["Ga", 0.1667, 0.3333, 0.3666], ["Ga", 0.3333, 0.6667, 0.3666], ["Ga", 0.3333, 0.1667, 0.3666], ["Ga", 0.5, 0.5, 0.3666], ["Ga", 0.6667, 0.8333, 0.3666], ["Ga", 0.5, 0.0, 0.3666], ["Ga", 0.6667, 0.3333, 0.3666], ["Ga", 0.8333, 0.6667, 0.3666], ["Ga", 0.8333, 0.1667, 0.3666], ["N", 0.1667, 0.6667, 0.3533], ["N", 0.3333, 1.0, 0.3533], ["N", 0.1667, 0.1667, 0.3533], ["N", 0.3333, 0.5, 0.3533], ["N", 0.5, 0.8333, 0.3533], ["N", 0.5, 0.3333, 0.3533], ["N", 0.6667, 0.6667, 0.3533], ["N", 0.8333, 1.0, 0.3533], ["N", 0.6667, 0.1667, 0.3533], ["N", 0.8333, 0.5, 0.3533], ["N", 0.0, 0.8333, 0.3533], ["N", 1.0, 0.3333, 0.3533], ["H", 0.3333, 1.0, 0.3321], ["H", 0.1667, 0.1667, 0.3321], ["H", 0.3333, 0.5, 0.3321], ["H", 0.5, 0.8333, 0.3321], ["H", 0.6667, 0.6667, 0.3321], ["H", 0.6667, 0.1667, 0.3321], ["H", 0.8333, 0.5, 0.3321], ["H", 0.0, 0.8333, 0.3321], ["H", 1.0, 0.3333, 0.3321], ["Ga", 0.9983, 0.5021, 0.996], ["Ga", 0.1675, 0.8393, 0.9992], ["Ga", 0.0016, 0.0025, 0.0018], ["Ga", 0.1681, 0.336, 0.0041], ["Ga", 0.3415, 0.6684, 0.0017], ["Ga", 0.3339, 0.1671, 0.9996], ["Ga", 0.5031, 0.5025, 0.0068], ["Ga", 0.6728, 0.8378, 0.9986], ["Ga", 0.5029, 0.9976, 0.0021], ["Ga", 0.6674, 0.3298, 0.9991], ["Ga", 0.8332, 0.6629, 0.9981], ["Ga", 0.8316, 0.168, 0.9999], ["N", 0.1685, 0.6686, 0.0109], ["N", 0.3374, 0.0034, 0.0133], ["N", 0.1674, 0.1673, 0.0143], ["N", 0.3343, 0.4986, 0.0159], ["N", 0.5071, 0.8345, 0.0147], ["N", 0.5005, 0.3333, 0.0133], ["N", 0.6695, 0.6703, 0.013], ["N", 0.8373, 0.0054, 0.0139], ["N", 0.6675, 0.1651, 0.0142], ["N", 0.835, 0.4979, 0.0131], ["N", 0.9971, 0.8335, 0.0129], ["N", 0.9996, 0.3367, 0.0119], ["Ga", 0.1656, 0.6664, 0.0528], ["Ga", 0.3338, 0.0002, 0.0538], ["Ga", 0.1668, 0.166, 0.0546], ["Ga", 0.3331, 0.5003, 0.0559], ["Ga", 0.5018, 0.8339, 0.0544], ["Ga", 0.5005, 0.3316, 0.0543], ["Ga", 0.6695, 0.6695, 0.0541], ["Ga", 0.8336, 0.001, 0.054], ["Ga", 0.6671, 0.1668, 0.0542], ["Ga", 0.8339, 0.4996, 0.0531], ["Ga", 0.9992, 0.8327, 0.0536], ["Ga", 0.9983, 0.3342, 0.0535], ["N", 0.0, 0.5, 0.0672], ["N", 0.1667, 0.8333, 0.0672], ["N", 0.0, 0.0, 0.0672], ["N", 0.1667, 0.3333, 0.0672], ["N", 0.3333, 0.6667, 0.0672], ["N", 0.3333, 0.1667, 0.0672], ["N", 0.5, 0.5, 0.0672], ["N", 0.6667, 0.8333, 0.0672], ["N", 0.5, 0.0, 0.0672], ["N", 0.6667, 0.3333, 0.0672], ["N", 0.8333, 0.6667, 0.0672], ["N", 0.8333, 0.1667, 0.0672], ["Ga", 0.0, 0.5, 0.1078], ["Ga", 0.1667, 0.8333, 0.1078], ["Ga", 0.0, 0.0, 0.1078], ["Ga", 0.1667, 0.3333, 0.1078], ["Ga", 0.3333, 0.6667, 0.1078], ["Ga", 0.3333, 0.1667, 0.1078], ["Ga", 0.5, 0.5, 0.1078], ["Ga", 0.6667, 0.8333, 0.1078], ["Ga", 0.5, 0.0, 0.1078], ["Ga", 0.6667, 0.3333, 0.1078], ["Ga", 0.8333, 0.6667, 0.1078], ["Ga", 0.8333, 0.1667, 0.1078], ["N", 0.1667, 0.6667, 0.121], ["N", 0.3333, 1.0, 0.121], ["N", 0.1667, 0.1667, 0.121], ["N", 0.3333, 0.5, 0.121], ["N", 0.5, 0.8333, 0.121], ["N", 0.5, 0.3333, 0.121], ["N", 0.6667, 0.6667, 0.121], ["N", 0.8333, 1.0, 0.121], ["N", 0.6667, 0.1667, 0.121], ["N", 0.8333, 0.5, 0.121], ["N", 0.0, 0.8333, 0.121], ["N", 1.0, 0.3333, 0.121], ["Ga", 0.1667, 0.6667, 0.1616], ["Ga", 0.3333, 1.0, 0.1616], ["Ga", 0.1667, 0.1667, 0.1616], ["Ga", 0.3333, 0.5, 0.1616], ["Ga", 0.5, 0.8333, 0.1616], ["Ga", 0.5, 0.3333, 0.1616], ["Ga", 0.6667, 0.6667, 0.1616], ["Ga", 0.8333, 1.0, 0.1616], ["Ga", 0.6667, 0.1667, 0.1616], ["Ga", 0.8333, 0.5, 0.1616], ["Ga", 0.0, 0.8333, 0.1616], ["Ga", 1.0, 0.3333, 0.1616], ["N", 0.0, 0.5, 0.1749], ["N", 0.1667, 0.8333, 0.1749], ["N", 0.0, 0.0, 0.1749], ["N", 0.1667, 0.3333, 0.1749], ["N", 0.3333, 0.6667, 0.1749], ["N", 0.3333, 0.1667, 0.1749], ["N", 0.5, 0.5, 0.1749], ["N", 0.6667, 0.8333, 0.1749], ["N", 0.5, 0.0, 0.1749], ["N", 0.6667, 0.3333, 0.1749], ["N", 0.8333, 0.6667, 0.1749], ["N", 0.8333, 0.1667, 0.1749], ["Ga", 0.0, 0.5, 0.2155], ["Ga", 0.1667, 0.8333, 0.2155], ["Ga", 0.0, 0.0, 0.2155], ["Ga", 0.1667, 0.3333, 0.2155], ["Ga", 0.3333, 0.6667, 0.2155], ["Ga", 0.3333, 0.1667, 0.2155], ["Ga", 0.5, 0.5, 0.2155], ["Ga", 0.6667, 0.8333, 0.2155], ["Ga", 0.5, 0.0, 0.2155], ["Ga", 0.6667, 0.3333, 0.2155], ["Ga", 0.8333, 0.6667, 0.2155], ["Ga", 0.8333, 0.1667, 0.2155], ["N", 0.1667, 0.6667, 0.2288], ["N", 0.3333, 1.0, 0.2288], ["N", 0.1667, 0.1667, 0.2288], ["N", 0.3333, 0.5, 0.2288], ["N", 0.5, 0.8333, 0.2288], ["N", 0.5, 0.3333, 0.2288], ["N", 0.6667, 0.6667, 0.2288], ["N", 0.8333, 1.0, 0.2288], ["N", 0.6667, 0.1667, 0.2288], ["N", 0.8333, 0.5, 0.2288], ["N", 0.0, 0.8333, 0.2288], ["N", 1.0, 0.3333, 0.2288], ["H", 0.3333, 1.0, 0.25], ["H", 0.1667, 0.1667, 0.25], ["H", 0.3333, 0.5, 0.25], ["H", 0.5, 0.8333, 0.25], ["H", 0.6667, 0.6667, 0.25], ["H", 0.6667, 0.1667, 0.25], ["H", 0.8333, 0.5, 0.25], ["H", 0.0, 0.8333, 0.25], ["H", 1.0, 0.3333, 0.25], ["Si", 0.2577, 0.277, 0.7603], ["Si", 0.9649, 0.0649, 0.7431], ["Ga", 0.4336, 0.0461, 0.7731], ["O", 0.2181, 0.2223, 0.7912], ["Si", 0.4451, 0.4801, 0.6856], ["O", 0.4254, 0.0494, 0.6913], ["O", 0.0251, 0.5065, 0.7242], ["O", 0.0661, 0.743, 0.8606], ["O", 0.8897, 0.4843, 0.7689], ["O", 0.8598, 0.0278, 0.9155], ["N", 0.0422, 0.5331, 0.8904], ["O", 0.197, 0.0022, 0.6614], ["Si", 0.3237, 0.0747, 0.8356], ["Ga", 0.6351, 0.1443, 0.9452], ["Ga", 0.7434, 0.336, 0.7812], ["Ga", 0.0924, 0.554, 0.9269], ["Si", 0.6768, 0.4203, 0.8372], ["O", 0.7208, 0.8582, 0.8654], ["O", 0.9375, 0.7777, 0.6579], ["O", 0.0198, 0.0846, 0.9606], ["Si", 0.1245, 0.8993, 0.7467], ["O", 0.9574, 0.2927, 0.6737], ["Si", 0.9496, 0.5798, 0.741], ["O", 0.0079, 0.9488, 0.7532], ["Si", 0.8502, 0.0227, 0.9483], ["O", 0.2146, 0.7331, 0.9415], ["O", 0.684, 0.1037, 0.7095], ["O", 0.5876, 0.007, 0.6217], ["Ga", 0.6491, 0.6276, 0.638], ["O", 0.1797, 0.9433, 0.715], ["O", 0.8124, 0.1411, 0.96], ["O", 0.3764, 0.2333, 0.7492], ["O", 0.3712, 0.4654, 0.882], ["O", 0.33, 0.0079, 0.866], ["Ga", 0.4506, 0.9553, 0.8905], ["Si", 0.1804, 0.2063, 0.95], ["O", 0.4315, 0.5793, 0.7093], ["O", 0.0255, 0.9978, 0.6213], ["O", 0.8381, 0.5103, 0.8445], ["O", 0.6234, 0.2671, 0.6163], ["O", 0.8735, 0.5013, 0.6701], ["O", 0.5896, 0.4918, 0.8472], ["O", 0.3244, 0.7378, 0.6163], ["Ga", 0.3887, 0.6491, 0.8899], ["O", 0.1506, 0.5347, 0.6617], ["O", 0.3016, 0.1887, 0.9631], ["O", 0.9833, 0.5026, 0.619], ["O", 0.8195, 0.6358, 0.9617], ["O", 0.299, 0.7555, 0.8815], ["Si", 0.33, 0.5116, 0.9478], ["O", 0.3298, 0.4335, 0.6609], ["O", 0.7624, 0.1828, 0.8081], ["O", 0.8983, 0.0392, 0.7127], ["O", 0.4429, 0.074, 0.8144], ["Ga", 0.8385, 0.1129, 0.6868], ["Si", 0.8083, 0.0588, 0.8002], ["O", 0.5694, 0.4869, 0.7379], ["N", 0.6567, 0.3042, 0.9612], ["O", 0.1827, 0.5908, 0.8408], ["O", 0.0427, 0.0157, 0.868], ["O", 0.5591, 0.7042, 0.7576], ["N", 0.8351, 0.068, 0.7649], ["O", 0.096, 0.8717, 0.9123], ["O", 0.2032, 0.2437, 0.9174], ["O", 0.3641, 0.9683, 0.9234], ["Si", 0.3238, 0.6159, 0.8258], ["O", 0.3203, 0.4713, 0.8227], ["O", 0.8423, 0.5992, 0.7219], ["O", 0.6666, 0.1899, 0.6636], ["O", 0.6497, 0.7942, 0.6216], ["Si", 0.6845, 0.18, 0.6311], ["Si", 0.1456, 0.657, 0.8672], ["Si", 0.4732, 0.5614, 0.7413], ["Si", 0.4891, 0.3282, 0.7251], ["O", 0.388, 0.3286, 0.7006], ["O", 0.2526, 0.5318, 0.9209], ["Ga", 0.7337, 0.5036, 0.6931], ["O", 0.1671, 0.9097, 0.9652], ["Si", 0.3252, 0.3776, 0.6302], ["O", 0.0609, 0.7353, 0.752], ["N", 0.7458, 0.4648, 0.9069], ["O", 0.9748, 0.4834, 0.9571], ["N", 0.4031, 0.6577, 0.9663], ["Ga", 0.6088, 0.291, 0.8953], ["O", 0.1736, 0.3633, 0.6182], ["O", 0.4625, 0.7073, 0.8494], ["O", 0.1029, 0.8021, 0.6211], ["O", 0.5242, 0.975, 0.9642], ["O", 0.1135, 0.212, 0.7426], ["O", 0.8425, 0.22, 0.6199], ["O", 0.7543, 0.9924, 0.6588], ["Ga", 0.013, 0.4778, 0.6884], ["O", 0.752, 0.8764, 0.9633], ["O", 0.4338, 0.4624, 0.9344], ["Ga", 0.0292, 0.3798, 0.6385], ["Si", 0.0647, 0.9048, 0.6413], ["O", 0.4837, 0.7956, 0.6625], ["Ga", 0.525, 0.8029, 0.7823], ["O", 0.1666, 0.9753, 0.8243], ["Ga", 0.4191, 0.8091, 0.9437], ["O", 0.9404, 0.0853, 0.819], ["O", 0.639, 0.3588, 0.8065], ["Ga", 0.1088, 0.0993, 0.8165], ["N", 0.6162, 0.3122, 0.7087], ["Ga", 0.4038, 0.4077, 0.845], ["Ga", 0.8824, 0.5368, 0.8809], ["O", 0.5036, 0.8144, 0.9101], ["Ga", 0.6151, 0.1304, 0.8325], ["O", 0.6207, 0.2677, 0.8558], ["Ga", 0.6825, 0.069, 0.7471], ["O", 0.3334, 0.446, 0.7578], ["O", 0.3249, 0.2397, 0.6202], ["O", 0.2531, 0.9736, 0.7682], ["O", 0.2269, 0.7928, 0.6778], ["O", 0.6119, 0.13, 0.9067], ["Si", 0.2565, 0.9451, 0.6864], ["O", 0.614, 0.1879, 0.7612], ["O", 0.3216, 0.2189, 0.841], ["Si", 0.3658, 0.3581, 0.9071], ["N", 0.6117, 0.5491, 0.6728], ["Si", 0.6101, 0.8618, 0.8446], ["Si", 0.5888, 0.165, 0.6935], ["Si", 0.6127, 0.8908, 0.6432], ["Ga", 0.1304, 0.917, 0.8753], ["Ga", 0.9339, 0.6236, 0.6398], ["O", 0.4359, 0.2718, 0.8978], ["O", 0.2021, 0.361, 0.9638], ["O", 0.5077, 0.9331, 0.7609], ["Ga", 0.7813, 0.4758, 0.9446], ["N", 0.6595, 0.9055, 0.8111], ["O", 0.7805, 0.6081, 0.6173], ["O", 0.3584, 0.7135, 0.7998], ["Si", 0.2046, 0.8768, 0.9348], ["Ga", 0.2954, 0.7148, 0.6537], ["O", 0.473, 0.5106, 0.6169], ["O", 0.569, 0.9804, 0.8569], ["Ga", 0.88, 0.9687, 0.8825]]}, "structure_after_r2scan": {"lattice_angstrom": [[9.567, 5.524, 0.0], [-9.567, 5.524, 0.0], [0.0, 0.0, 48.2]], "sites_fractional": [["Ga", 0.997, 0.5014, 0.5808], ["Ga", 0.1634, 0.8264, 0.5848], ["Ga", 0.0031, 0.9969, 0.584], ["Ga", 0.164, 0.333, 0.5793], ["Ga", 0.3289, 0.6691, 0.5829], ["Ga", 0.3333, 0.1758, 0.5848], ["Ga", 0.4979, 0.5013, 0.579], ["Ga", 0.6661, 0.8295, 0.582], ["Ga", 0.5027, 0.9941, 0.5831], ["Ga", 0.6627, 0.3286, 0.5806], ["Ga", 0.8285, 0.6605, 0.5805], ["Ga", 0.8349, 0.1699, 0.5814], ["N", 0.1624, 0.6665, 0.5678], ["N", 0.3341, 0.0021, 0.5734], ["N", 0.1645, 0.1652, 0.5686], ["N", 0.3301, 0.5029, 0.568], ["N", 0.5019, 0.8316, 0.5686], ["N", 0.4988, 0.334, 0.5682], ["N", 0.6656, 0.6668, 0.5677], ["N", 0.835, 0.0001, 0.571], ["N", 0.6651, 0.1604, 0.5678], ["N", 0.8286, 0.4944, 0.5676], ["N", 0.9973, 0.8294, 0.569], ["N", 0.9988, 0.3344, 0.5681], ["Ga", 0.1662, 0.6673, 0.5282], ["Ga", 0.3332, 0.0003, 0.53], ["Ga", 0.1664, 0.1657, 0.5285], ["Ga", 0.3327, 0.5014, 0.5278], ["Ga", 0.5002, 0.8332, 0.5284], ["Ga", 0.4995, 0.3327, 0.5281], ["Ga", 0.6671, 0.6672, 0.5276], ["Ga", 0.8341, 0.0, 0.5292], ["Ga", 0.6663, 0.1654, 0.528], ["Ga", 0.8328, 0.4992, 0.5277], ["Ga", 0.0001, 0.8331, 0.5288], ["Ga", 0.9997, 0.3338, 0.5278], ["N", 0.0, 0.5, 0.5149], ["N", 0.1667, 0.8333, 0.5149], ["N", 0.0, 0.0, 0.5149], ["N", 0.1667, 0.3333, 0.5149], ["N", 0.3333, 0.6667, 0.5149], ["N", 0.3333, 0.1667, 0.5149], ["N", 0.5, 0.5, 0.5149], ["N", 0.6667, 0.8333, 0.5149], ["N", 0.5, 0.0, 0.5149], ["N", 0.6667, 0.3333, 0.5149], ["N", 0.8333, 0.6667, 0.5149], ["N", 0.8333, 0.1667, 0.5149], ["Ga", 0.0, 0.5, 0.4743], ["Ga", 0.1667, 0.8333, 0.4743], ["Ga", 0.0, 0.0, 0.4743], ["Ga", 0.1667, 0.3333, 0.4743], ["Ga", 0.3333, 0.6667, 0.4743], ["Ga", 0.3333, 0.1667, 0.4743], ["Ga", 0.5, 0.5, 0.4743], ["Ga", 0.6667, 0.8333, 0.4743], ["Ga", 0.5, 0.0, 0.4743], ["Ga", 0.6667, 0.3333, 0.4743], ["Ga", 0.8333, 0.6667, 0.4743], ["Ga", 0.8333, 0.1667, 0.4743], ["N", 0.1667, 0.6667, 0.4611], ["N", 0.3333, 1.0, 0.4611], ["N", 0.1667, 0.1667, 0.4611], ["N", 0.3333, 0.5, 0.4611], ["N", 0.5, 0.8333, 0.4611], ["N", 0.5, 0.3333, 0.4611], ["N", 0.6667, 0.6667, 0.4611], ["N", 0.8333, 1.0, 0.4611], ["N", 0.6667, 0.1667, 0.4611], ["N", 0.8333, 0.5, 0.4611], ["N", 0.0, 0.8333, 0.4611], ["N", 1.0, 0.3333, 0.4611], ["Ga", 0.1667, 0.6667, 0.4205], ["Ga", 0.3333, 1.0, 0.4205], ["Ga", 0.1667, 0.1667, 0.4205], ["Ga", 0.3333, 0.5, 0.4205], ["Ga", 0.5, 0.8333, 0.4205], ["Ga", 0.5, 0.3333, 0.4205], ["Ga", 0.6667, 0.6667, 0.4205], ["Ga", 0.8333, 1.0, 0.4205], ["Ga", 0.6667, 0.1667, 0.4205], ["Ga", 0.8333, 0.5, 0.4205], ["Ga", 0.0, 0.8333, 0.4205], ["Ga", 1.0, 0.3333, 0.4205], ["N", 0.0, 0.5, 0.4072], ["N", 0.1667, 0.8333, 0.4072], ["N", 0.0, 0.0, 0.4072], ["N", 0.1667, 0.3333, 0.4072], ["N", 0.3333, 0.6667, 0.4072], ["N", 0.3333, 0.1667, 0.4072], ["N", 0.5, 0.5, 0.4072], ["N", 0.6667, 0.8333, 0.4072], ["N", 0.5, 0.0, 0.4072], ["N", 0.6667, 0.3333, 0.4072], ["N", 0.8333, 0.6667, 0.4072], ["N", 0.8333, 0.1667, 0.4072], ["Ga", 0.0, 0.5, 0.3666], ["Ga", 0.1667, 0.8333, 0.3666], ["Ga", 0.0, 0.0, 0.3666], ["Ga", 0.1667, 0.3333, 0.3666], ["Ga", 0.3333, 0.6667, 0.3666], ["Ga", 0.3333, 0.1667, 0.3666], ["Ga", 0.5, 0.5, 0.3666], ["Ga", 0.6667, 0.8333, 0.3666], ["Ga", 0.5, 0.0, 0.3666], ["Ga", 0.6667, 0.3333, 0.3666], ["Ga", 0.8333, 0.6667, 0.3666], ["Ga", 0.8333, 0.1667, 0.3666], ["N", 0.1667, 0.6667, 0.3533], ["N", 0.3333, 1.0, 0.3533], ["N", 0.1667, 0.1667, 0.3533], ["N", 0.3333, 0.5, 0.3533], ["N", 0.5, 0.8333, 0.3533], ["N", 0.5, 0.3333, 0.3533], ["N", 0.6667, 0.6667, 0.3533], ["N", 0.8333, 1.0, 0.3533], ["N", 0.6667, 0.1667, 0.3533], ["N", 0.8333, 0.5, 0.3533], ["N", 0.0, 0.8333, 0.3533], ["N", 1.0, 0.3333, 0.3533], ["H", 0.3333, 1.0, 0.3321], ["H", 0.1667, 0.1667, 0.3321], ["H", 0.3333, 0.5, 0.3321], ["H", 0.5, 0.8333, 0.3321], ["H", 0.6667, 0.6667, 0.3321], ["H", 0.6667, 0.1667, 0.3321], ["H", 0.8333, 0.5, 0.3321], ["H", 0.0, 0.8333, 0.3321], ["H", 1.0, 0.3333, 0.3321], ["Ga", 0.9979, 0.5021, 0.9958], ["Ga", 0.1673, 0.8394, 0.999], ["Ga", 0.0015, 0.0022, 0.0014], ["Ga", 0.1678, 0.3358, 0.0038], ["Ga", 0.3413, 0.6678, 0.0014], ["Ga", 0.3338, 0.1672, 0.9995], ["Ga", 0.5028, 0.5035, 0.0059], ["Ga", 0.6727, 0.8371, 0.9984], ["Ga", 0.5031, 0.9974, 0.0018], ["Ga", 0.6674, 0.3295, 0.9986], ["Ga", 0.8329, 0.6626, 0.9978], ["Ga", 0.8314, 0.1675, 0.9997], ["N", 0.1687, 0.669, 0.0109], ["N", 0.3377, 0.0035, 0.0132], ["N", 0.167, 0.1674, 0.0142], ["N", 0.3336, 0.4981, 0.0158], ["N", 0.507, 0.8341, 0.0146], ["N", 0.5007, 0.3342, 0.0131], ["N", 0.6699, 0.6705, 0.013], ["N", 0.8375, 0.0053, 0.0138], ["N", 0.6678, 0.1649, 0.0141], ["N", 0.8349, 0.4978, 0.013], ["N", 0.9972, 0.8333, 0.0128], ["N", 0.9995, 0.3364, 0.0118], ["Ga", 0.1656, 0.6665, 0.0526], ["Ga", 0.3339, 0.0003, 0.0537], ["Ga", 0.1666, 0.166, 0.0545], ["Ga", 0.3331, 0.5002, 0.0557], ["Ga", 0.5018, 0.8339, 0.0542], ["Ga", 0.5005, 0.3321, 0.054], ["Ga", 0.6693, 0.6693, 0.0539], ["Ga", 0.8337, 0.001, 0.0539], ["Ga", 0.667, 0.1667, 0.054], ["Ga", 0.8339, 0.4997, 0.0529], ["Ga", 0.9991, 0.8327, 0.0534], ["Ga", 0.9982, 0.3341, 0.0533], ["N", 0.0, 0.5, 0.0672], ["N", 0.1667, 0.8333, 0.0672], ["N", 0.0, 0.0, 0.0672], ["N", 0.1667, 0.3333, 0.0672], ["N", 0.3333, 0.6667, 0.0672], ["N", 0.3333, 0.1667, 0.0672], ["N", 0.5, 0.5, 0.0672], ["N", 0.6667, 0.8333, 0.0672], ["N", 0.5, 0.0, 0.0672], ["N", 0.6667, 0.3333, 0.0672], ["N", 0.8333, 0.6667, 0.0672], ["N", 0.8333, 0.1667, 0.0672], ["Ga", 0.0, 0.5, 0.1078], ["Ga", 0.1667, 0.8333, 0.1078], ["Ga", 0.0, 0.0, 0.1078], ["Ga", 0.1667, 0.3333, 0.1078], ["Ga", 0.3333, 0.6667, 0.1078], ["Ga", 0.3333, 0.1667, 0.1078], ["Ga", 0.5, 0.5, 0.1078], ["Ga", 0.6667, 0.8333, 0.1078], ["Ga", 0.5, 0.0, 0.1078], ["Ga", 0.6667, 0.3333, 0.1078], ["Ga", 0.8333, 0.6667, 0.1078], ["Ga", 0.8333, 0.1667, 0.1078], ["N", 0.1667, 0.6667, 0.121], ["N", 0.3333, 1.0, 0.121], ["N", 0.1667, 0.1667, 0.121], ["N", 0.3333, 0.5, 0.121], ["N", 0.5, 0.8333, 0.121], ["N", 0.5, 0.3333, 0.121], ["N", 0.6667, 0.6667, 0.121], ["N", 0.8333, 1.0, 0.121], ["N", 0.6667, 0.1667, 0.121], ["N", 0.8333, 0.5, 0.121], ["N", 0.0, 0.8333, 0.121], ["N", 1.0, 0.3333, 0.121], ["Ga", 0.1667, 0.6667, 0.1616], ["Ga", 0.3333, 1.0, 0.1616], ["Ga", 0.1667, 0.1667, 0.1616], ["Ga", 0.3333, 0.5, 0.1616], ["Ga", 0.5, 0.8333, 0.1616], ["Ga", 0.5, 0.3333, 0.1616], ["Ga", 0.6667, 0.6667, 0.1616], ["Ga", 0.8333, 1.0, 0.1616], ["Ga", 0.6667, 0.1667, 0.1616], ["Ga", 0.8333, 0.5, 0.1616], ["Ga", 0.0, 0.8333, 0.1616], ["Ga", 1.0, 0.3333, 0.1616], ["N", 0.0, 0.5, 0.1749], ["N", 0.1667, 0.8333, 0.1749], ["N", 0.0, 0.0, 0.1749], ["N", 0.1667, 0.3333, 0.1749], ["N", 0.3333, 0.6667, 0.1749], ["N", 0.3333, 0.1667, 0.1749], ["N", 0.5, 0.5, 0.1749], ["N", 0.6667, 0.8333, 0.1749], ["N", 0.5, 0.0, 0.1749], ["N", 0.6667, 0.3333, 0.1749], ["N", 0.8333, 0.6667, 0.1749], ["N", 0.8333, 0.1667, 0.1749], ["Ga", 0.0, 0.5, 0.2155], ["Ga", 0.1667, 0.8333, 0.2155], ["Ga", 0.0, 0.0, 0.2155], ["Ga", 0.1667, 0.3333, 0.2155], ["Ga", 0.3333, 0.6667, 0.2155], ["Ga", 0.3333, 0.1667, 0.2155], ["Ga", 0.5, 0.5, 0.2155], ["Ga", 0.6667, 0.8333, 0.2155], ["Ga", 0.5, 0.0, 0.2155], ["Ga", 0.6667, 0.3333, 0.2155], ["Ga", 0.8333, 0.6667, 0.2155], ["Ga", 0.8333, 0.1667, 0.2155], ["N", 0.1667, 0.6667, 0.2288], ["N", 0.3333, 1.0, 0.2288], ["N", 0.1667, 0.1667, 0.2288], ["N", 0.3333, 0.5, 0.2288], ["N", 0.5, 0.8333, 0.2288], ["N", 0.5, 0.3333, 0.2288], ["N", 0.6667, 0.6667, 0.2288], ["N", 0.8333, 1.0, 0.2288], ["N", 0.6667, 0.1667, 0.2288], ["N", 0.8333, 0.5, 0.2288], ["N", 0.0, 0.8333, 0.2288], ["N", 1.0, 0.3333, 0.2288], ["H", 0.3333, 1.0, 0.25], ["H", 0.1667, 0.1667, 0.25], ["H", 0.3333, 0.5, 0.25], ["H", 0.5, 0.8333, 0.25], ["H", 0.6667, 0.6667, 0.25], ["H", 0.6667, 0.1667, 0.25], ["H", 0.8333, 0.5, 0.25], ["H", 0.0, 0.8333, 0.25], ["H", 1.0, 0.3333, 0.25], ["Si", 0.2604, 0.2737, 0.7606], ["Si", 0.9644, 0.0611, 0.7432], ["Ga", 0.4329, 0.046, 0.7731], ["O", 0.2237, 0.2192, 0.7917], ["Si", 0.4477, 0.4781, 0.6859], ["O", 0.4255, 0.0487, 0.692], ["O", 0.043, 0.519, 0.7237], ["O", 0.0673, 0.7382, 0.8604], ["O", 0.8951, 0.4711, 0.7677], ["O", 0.8584, 0.0255, 0.9154], ["N", 0.0426, 0.5307, 0.8908], ["O", 0.1953, 0.9996, 0.6623], ["Si", 0.3269, 0.0742, 0.8359], ["Ga", 0.6356, 0.1435, 0.9448], ["Ga", 0.749, 0.3292, 0.7819], ["Ga", 0.0942, 0.5535, 0.927], ["Si", 0.6803, 0.4181, 0.8369], ["O", 0.7225, 0.8568, 0.8648], ["O", 0.9335, 0.7768, 0.6574], ["O", 0.0207, 0.0852, 0.9603], ["Si", 0.1228, 0.8946, 0.7476], ["O", 0.9576, 0.2931, 0.6739], ["Si", 0.9564, 0.5773, 0.7414], ["O", 0.0056, 0.944, 0.7534], ["Si", 0.8508, 0.0219, 0.9481], ["O", 0.2176, 0.7319, 0.9418], ["O", 0.6838, 0.0997, 0.7093], ["O", 0.5908, 0.0066, 0.6217], ["Ga", 0.6531, 0.6285, 0.6387], ["O", 0.1777, 0.9347, 0.7157], ["O", 0.8126, 0.1396, 0.96], ["O", 0.3799, 0.2314, 0.7494], ["O", 0.3755, 0.4652, 0.882], ["O", 0.332, 0.0049, 0.8661], ["Ga", 0.4517, 0.9539, 0.8904], ["Si", 0.1817, 0.2061, 0.9497], ["O", 0.4331, 0.5771, 0.7094], ["O", 0.0299, 0.9989, 0.6212], ["O", 0.8419, 0.5056, 0.8442], ["O", 0.6255, 0.2658, 0.6163], ["O", 0.877, 0.502, 0.67], ["O", 0.5953, 0.4919, 0.847], ["O", 0.3239, 0.7395, 0.616], ["Ga", 0.3939, 0.6498, 0.8895], ["O", 0.1538, 0.5349, 0.6613], ["O", 0.3015, 0.1872, 0.9631], ["O", 0.9849, 0.5026, 0.6189], ["O", 0.8165, 0.6336, 0.9615], ["O", 0.3012, 0.7533, 0.8817], ["Si", 0.332, 0.5111, 0.9475], ["O", 0.3317, 0.4313, 0.6612], ["O", 0.7648, 0.1821, 0.8079], ["O", 0.9032, 0.0388, 0.7123], ["O", 0.4441, 0.0714, 0.8144], ["Ga", 0.8412, 0.1132, 0.6872], ["Si", 0.8072, 0.0548, 0.7997], ["O", 0.5718, 0.487, 0.7379], ["N", 0.6577, 0.3034, 0.9609], ["O", 0.184, 0.584, 0.8416], ["O", 0.0432, 0.0122, 0.8687], ["O", 0.5583, 0.7031, 0.7577], ["N", 0.8326, 0.0633, 0.7644], ["O", 0.0974, 0.8659, 0.9118], ["O", 0.2054, 0.243, 0.9172], ["O", 0.3657, 0.9665, 0.9234], ["Si", 0.3244, 0.6117, 0.8259], ["O", 0.3247, 0.4692, 0.8225], ["O", 0.849, 0.5964, 0.7222], ["O", 0.6654, 0.1882, 0.6637], ["O", 0.6554, 0.7963, 0.6214], ["Si", 0.6864, 0.1793, 0.6314], ["Si", 0.148, 0.6536, 0.8675], ["Si", 0.4741, 0.5599, 0.7414], ["Si", 0.4929, 0.3276, 0.7254], ["O", 0.3917, 0.3269, 0.7007], ["O", 0.2552, 0.5321, 0.9207], ["Ga", 0.7369, 0.5023, 0.6936], ["O", 0.1659, 0.907, 0.9648], ["Si", 0.3275, 0.3785, 0.6304], ["O", 0.0598, 0.7316, 0.7541], ["N", 0.7472, 0.4646, 0.9064], ["O", 0.9754, 0.4839, 0.9572], ["N", 0.4059, 0.6562, 0.9663], ["Ga", 0.6109, 0.2899, 0.8947], ["O", 0.1752, 0.3634, 0.6184], ["O", 0.464, 0.7056, 0.8493], ["O", 0.1023, 0.8013, 0.6214], ["O", 0.5253, 0.9738, 0.9641], ["O", 0.1145, 0.2071, 0.7435], ["O", 0.8443, 0.2202, 0.62], ["O", 0.7577, 0.9941, 0.6588], ["Ga", 0.0173, 0.4801, 0.6883], ["O", 0.7538, 0.8758, 0.9633], ["O", 0.4354, 0.4609, 0.9344], ["Ga", 0.0304, 0.3801, 0.6387], ["Si", 0.0647, 0.9042, 0.6417], ["O", 0.4872, 0.7916, 0.6617], ["Ga", 0.52, 0.8, 0.7821], ["O", 0.1685, 0.9738, 0.8251], ["Ga", 0.4217, 0.8079, 0.9435], ["O", 0.9393, 0.0787, 0.8181], ["O", 0.6439, 0.3588, 0.806], ["Ga", 0.1069, 0.0924, 0.8154], ["N", 0.6197, 0.3113, 0.709], ["Ga", 0.4091, 0.4069, 0.8449], ["Ga", 0.8846, 0.536, 0.8805], ["O", 0.5067, 0.814, 0.9101], ["Ga", 0.6162, 0.1272, 0.8322], ["O", 0.6223, 0.2654, 0.8554], ["Ga", 0.6784, 0.0634, 0.747], ["O", 0.3348, 0.4424, 0.7577], ["O", 0.3276, 0.2416, 0.6198], ["O", 0.2519, 0.9741, 0.7689], ["O", 0.2309, 0.7933, 0.6772], ["O", 0.6134, 0.1288, 0.9066], ["Si", 0.2568, 0.9426, 0.6871], ["O", 0.6144, 0.1849, 0.7614], ["O", 0.3293, 0.2193, 0.8414], ["Si", 0.3686, 0.3575, 0.9069], ["N", 0.614, 0.5465, 0.6729], ["Si", 0.6105, 0.8609, 0.8443], ["Si", 0.5895, 0.1633, 0.6939], ["Si", 0.6173, 0.8914, 0.6431], ["Ga", 0.131, 0.9127, 0.8747], ["Ga", 0.9344, 0.6231, 0.6398], ["O", 0.4384, 0.2704, 0.898], ["O", 0.2038, 0.3606, 0.9637], ["O", 0.5021, 0.9289, 0.7605], ["Ga", 0.7816, 0.475, 0.944], ["N", 0.6561, 0.905, 0.8108], ["O", 0.7804, 0.6053, 0.6172], ["O", 0.355, 0.709, 0.8], ["Si", 0.2062, 0.8747, 0.9346], ["Ga", 0.299, 0.7145, 0.6535], ["O", 0.4745, 0.5126, 0.6172], ["O", 0.5704, 0.9789, 0.857], ["Ga", 0.8798, 0.9645, 0.8826]]}, "definitions": "The barrier for holes is the channel's valence edge less the insulator's, and that for electrons is the insulator's conduction edge less the channel's. By our own rule, the glass's valence edge passes over one filled level for every 20 anions, which in oxides usually puts it 0.2 to 0.7 eV under the highest, and with nitrogen can put it further. Its conduction edge passes over up to as many empty levels that are spread over fewer than ten atoms.", "run_times": ["r²SCAN and HSE06 on the channel's crystal (4 atoms): 11 s on 16 vCPUs (Intel Xeon).", "melt, quench and vibrations of the glass with PET-MAD, 6 runs (123 atoms): 1,172 to 3,433 s each on 4 vCPUs (AMD EPYC, Intel Xeon).", "r²SCAN relaxation of the glass in the DFT code, 6 runs (123 atoms): 211 to 495 s each on 16 vCPUs (AMD EPYC, Intel Xeon).", "levels of the glass in the DFT code, once with HSE06 and twice with dielectric-dependent PBE0, 6 runs (123 atoms): 395 to 811 s each on 16 vCPUs (AMD EPYC, Intel Xeon).", "melt and quench of the insulator on the channel with PET-MAD, 10 runs (305 atoms): 1,363 to 1,988 s each on 16 vCPUs (AMD EPYC).", "r²SCAN relaxation of the stack in the DFT code, 10 runs (395 atoms): 344 to 1,067 s each on 16 vCPUs (Intel Xeon)."]}